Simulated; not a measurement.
{"formula": "Ca2FeReO6", "space_group": "P2_1/c", "property": "magnetic ground state among collinear orders", "method": {"name": "r²SCAN+U (U = 2.5 eV on Fe)", "program": "dft", "known_error": "On oxides and halides with a U in our tests, it told rightly whether a magnet has a net moment or is an antiferromagnet in 158 of 184, missed measured ordered moments by 0.3 μB on average, and gave an order to 10 of 11 that really have none. Its competing phases and elements may have used one too. Put on one zero, their energies agreed within 0.13 meV per atom in nine of ten, but about one magnetic run in fifty ended in another state."}, "notes": ["The moments are spins alone, and a site's is that within a sphere whose radius is about 0.4 of its atom's shortest bond. That holds only a third to three quarters of a 4d or 5d ion's spin.", "A label such as O2 counts that element's sites, in the structure's order.", "The values with spin–orbit coupling rest on a further run, with no atom moved and the spins started along c. All the others leave it out.", "The magnetic orders were compared without spin–orbit coupling, which is strong on Re, and can change which is lowest."], "caution": "Some of these results are doubtful; see the notes after them.", "structure": {"cell": {"a": 5.416, "b": 5.641, "c": 9.308, "beta": 124.95}, "sites": [["Ca", "4e", 0.2325, 0.0593, 0.7465], ["Fe", "2a", 0, 0, 0], ["Re", "2d", 0.5, 0, 0.5], ["O", "4e", 0.1619, 0.1896, 0.4518], ["O", "4e", 0.2736, 0.7215, 0.4515], ["O", "4e", 0.3489, 0.0298, 0.2543]], "relaxed_in": "r²SCAN+U (U = 2.5 eV on Fe)", "starting_structure": "a calculated one from the Materials Project"}, "values": {"magnetic_order": "ferrimagnetic", "kind_of_order_is_decided_in_this_method": true, "net_moment_μB_per_formula_unit": 3.0, "magnetisation_T": 0.3, "site_moments_μB": {"Fe": 3.44, "Re": -0.43, "O2": 0.04}, "with_spin_orbit": {"sizes_of_spin_moments_μB": {"Fe": 3.44, "Re": 0.42}, "net_spin_moment_μB_per_formula_unit": 3.03}, "without_it_on_the_same_k_points": {"sizes_of_spin_moments_μB": {"Fe": 3.44, "Re": 0.43}, "net_spin_moment_μB_per_formula_unit": 3.0}, "list_of_orders": [{"order": "the ground state's order (spins opposed in all of the Fe–Re pairs at 3.83 Å, all at 3.92 Å and none of the Fe–Fe pairs at 5.43 Å)", "energy_meV_per_magnetic_atom": -64}, {"order": "spins opposed in all of the Fe–Re pairs at 3.83 Å, half at 3.92 Å and 1/3 of the Fe–Fe pairs at 5.43 Å", "energy_meV_per_magnetic_atom": -53}, {"order": "spins opposed in all of the Fe–Re pairs at 3.83 Å, half at 3.92 Å and 2/3 of the Fe–Fe pairs at 5.43 Å", "energy_meV_per_magnetic_atom": -53}, {"order": "parallel spins", "energy_meV_per_magnetic_atom": 0}]}, "measured": ["The measured magnetic order is ferrimagnetic, with Fe and Re moments opposed, at 2 K, by neutron diffraction, on a powder (Westerburg et al., arXiv:cond-mat/0004275, 2000).", "The measured ordered moment of its Fe atoms is 4 ± 0.2 μB, in one of two coexisting monoclinic phases, at 2 K, by neutron diffraction, on a powder (Westerburg et al., arXiv:cond-mat/0004275, 2000).", "A real order can be non-collinear, or repeat over a longer distance than any of the few arrangements that are calculated.", "An ordered moment that is measured by neutrons includes the orbital part, and in an antiferromagnet is lowered by zero-point fluctuations of the spins, while a calculated one is the spin within a sphere.", "Measured: ordered moment 4 μB (monoclinic double perovskite, low-temperature phase 1, for Fe, 2 K, neutron powder diffraction).", "Measured: ordered moment -0.81 μB (monoclinic double perovskite, low-temperature phase 1, for Re, 2 K, neutron powder diffraction).", "Measured: saturation moment per atom 0.22 μB (double perovskite, 4.2 K, at 5 T).", "Measured: saturation moment per atom 0.24 μB (double perovskite).", "Measured: saturation moment per atom 0.312 μB (polycrystal, 4 K, extraction magnetometry at 30 T)."], "ground_state": {"method": "r²SCAN+U", "program": "dft", "energy_above_hull_meV_per_atom": 0}, "notes_on_the_results": {"notes": ["By their coarse meshes of k-points, the list's energies can be several meV off.", "Spins are opposed in all of the Fe–Re pairs at 3.82 Å and in all at 3.91 Å. The pairs that O bridges at over 140° are Fe–O–Re at 3.82 Å (148°) and 3.91 Å (149°), all opposed.", "This is the lowest state found from 15 collinear starts. The list's distances and energies, per Fe or Re atom, are from rougher runs with fewer k-points, on the structure relaxed from parallel spins. With the two compared states relaxed and with the full k-points, this state lies 69 meV per Fe or Re atom below parallel spins. The list leaves out further states, from −46 up.", "The electrons with a U may settle in several states, and this is the lowest that a search found in this cell.", "The crystal has moments on Re, which has no U, and in our tests on such compounds so narrow a gap in r²SCAN+U was typically a seventh of HSE06's."]}}